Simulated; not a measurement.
{"formula": "Ca3AuGe3", "space_group": "C2/m", "property": "relaxed structure and formation energy", "method": {"name": "r²SCAN", "program": "dft", "known_error": "On alloys and other crystals with few anions or none in our tests, it missed measured formation enthalpies by 0.05 eV per atom and volumes by 1.5% on average. Its competing phases and elements may have used any of our builds. Put on one zero, their energies agreed within 0.13 meV per atom in nine of ten, but about one magnetic run in fifty ended in another state."}, "notes": ["A learned potential took the relaxation's first steps, and DFT finished it. No distortion of lower symmetry was looked for, except any that an order of spins or orbitals brings, so the crystal may be unstable against one.", "The values with spin–orbit coupling rest on a further run, with no atom moved. All the others leave it out.", "The hull is built from a list of measured and predicted phases of these elements, in the same method. Most of those were relaxed by a learned potential and then loosely by DFT, which in a few left the potential's cell as it was.", "In our tests the cohesive energies of 22 transition metals missed by 0.4 eV per atom on average, and a compound carries its elements' errors in proportion.", "The states at the Fermi level are averaged over about 0.1 eV.", "A label such as Ca1 counts that element's sites, in the structure's order.", "The formation energy is relative to fcc Ca, fcc Au and diamond Ge.", "Our list of phases has no other structure of this formula, so none was compared."], "structure": {"cell": {"a": 10.723, "b": 4.492, "c": 14.444, "beta": 110.87}, "sites": [["Ca", "4i", 0.0501, 0, 0.3831], ["Ca", "4i", 0.0995, 0, 0.9225], ["Ca", "4i", 0.2464, 0, 0.2273], ["Au", "4i", 0.2404, 0, 0.6153], ["Ge", "4i", 0.3759, 0, 0.4592], ["Ge", "4i", 0.3912, 0, 0.9253], ["Ge", "4i", 0.4631, 0, 0.7738]], "relaxed_in": "r²SCAN", "before_relaxation": {"source": "a calculated one from the Alexandria database", "space_group": "C2/m", "cell": {"a": 10.801, "b": 4.522, "c": 14.516, "beta": 110.61}, "sites": [["Ca", "4i", 0.047, 0, 0.3823], ["Ca", "4i", 0.1002, 0, 0.9226], ["Ca", "4i", 0.2454, 0, 0.227], ["Au", "4i", 0.2432, 0, 0.615], ["Ge", "4i", 0.3749, 0, 0.4598], ["Ge", "4i", 0.3908, 0, 0.9254], ["Ge", "4i", 0.4652, 0, 0.7737]]}}, "values": {"formation_energy_eV_per_atom": -0.773, "energy_above_hull_meV_per_atom": 0, "cohesive_energy_eV_per_atom": 3.82, "band_gap_eV": 0.0, "states_at_fermi_level_per_eV_per_atom": 0.23, "unenhanced_sommerfeld_coefficient_mJ_per_K2_per_mol_of_atoms": 0.53, "density_g_per_cm3": 5.47, "volume_Å3_per_atom": 23.22, "magnetic_order": "none", "formation_energy_with_spin_orbit_eV_per_atom": -0.78, "band_gap_with_spin_orbit_eV": 0.0, "states_at_fermi_level_with_spin_orbit_per_eV_per_atom": 0.23, "dimensions_of_bonding": 3, "is_polar": false, "nearest_neighbours_Å": {"Ge–Ge": 2.5, "Au–Ge": 2.61, "Ca–Ge": 3.09}, "neighbours": {"Ca1": "7 Ge at 3.09 to 3.35 Å, 4 Au (1 at 3.12, 2 at 3.17 and 1 at 3.25 Å) and 1 Ca at 3.59 Å", "Ca2": "7 Ge at 3.09 to 3.18 Å and 6 Ca at 3.57 to 3.91 Å", "Ca3": "6 Ge (3 at 3.12, 1 at 3.14 and 2 at 3.17 Å), 2 Au at 3.16 Å and 6 Ca at 3.57 to 3.94 Å", "Au": "4 Ge (2 at 2.61, 1 at 2.65 and 1 at 3.09 Å) and 6 Ca at 3.12 to 3.25 Å", "Ge1": "1 Ge at 2.50 Å, 3 Au (2 at 2.61 and 1 at 3.09 Å) and 6 Ca at 3.09 to 3.35 Å", "Ge2": "2 Ge at 2.55 and 2.57 Å (105° apart) and 7 Ca (1 at 3.11, 4 at 3.12 and 2 at 3.18 Å)", "Ge3": "1 Ge at 2.57 Å, 1 Au at 2.65 Å (Ge–Ge–Au 106°) and 7 Ca at 3.09 to 3.17 Å"}, "lowest_mixture_of_other_formulas": [{"formula": "CaGe", "space_group": "Cmcm", "share_of_atoms": 0.571, "formation_energy_eV_per_atom": -0.757, "structure_is_from": "the Materials Project"}, {"formula": "CaAuGe", "space_group": "Pnma", "share_of_atoms": 0.429, "formation_energy_eV_per_atom": -0.788, "structure_is_from": "the Materials Project"}], "energy_above_that_mixture_meV_per_atom": -3}, "notes_on_the_results": {"notes": ["The relaxed crystal is itself among the listed phases, one from Alexandria.", "No moments survive from a start with parallel spins.", "Its electrons could fill whole bands, but these overlap the next by at least 1.67 eV."]}, "run_times": {"relaxation_and_ground_state": ["The learned potential PET-MAD, first guess at the structure, which DFT may not use (14 atoms): 17 s on 4 vCPUs (AMD EPYC).", "r²SCAN single point, 3 runs (14 atoms): from 12 s (36 k-points, spin-polarised) to 31 s (288 k-points) on 4 vCPUs, summing to 71 s.", "r²SCAN single point (14 atoms, 120 k-points, spin-polarised, light settings): 13 s on 16 vCPUs (AMD EPYC).", "r²SCAN relaxation (14 atoms, 144 k-points, 5 steps): 23 s on 16 vCPUs (AMD EPYC).", "r²SCAN single point with band energies (14 atoms, 144 k-points, bands at 232 k-points): 3.3 min on 4 vCPUs (Intel Xeon).", "r²SCAN single point with density of states (14 atoms, 98 k-points, 784-point k-mesh for the density of states): 24 s on 4 vCPUs (AMD EPYC 9R45).", "r²SCAN+SOC single point with density of states (14 atoms, 98 k-points, 784-point k-mesh for the density of states): 61 s on 16 vCPUs (AMD EPYC).", "Together these used 47 vCPU-minutes."]}}